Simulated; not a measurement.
{"formula": "InAlO3", "space_group": "R-3", "property": "band gap under pressure", "method": {"name": "r²SCAN, from cells of slightly less and more volume with the shape and atoms relaxed, at 0 K", "program": "dft", "known_error": "In our tests of r²SCAN on nine mostly stiff crystals without moments, the gap's dE/d ln V was on average 1.0 eV from the measured one and its dE/dP 7 meV per GPa, though a soft crystal's error per GPa can be many times that."}, "notes": ["The remaining notes are on the crystal's structure and ground state.", "The gap in r²SCAN is typically 20 to 30% too narrow, by our tests."], "caution": "The crystal's structure or ground state is in some doubt; see the notes after the results.", "values": {"gap_slope_with_pressure_meV_per_GPa": 38.3, "gap_slope_with_log_volume_eV": -8.01, "least_direct_gap_slope_with_log_volume_eV": -8.06, "hydrostatic_bulk_modulus_GPa": 209}, "structure": {"cell": {"a": 5.095, "c": 14.016}, "sites": [["In", "6c", 0, 0, 0.1362], ["Al", "6c", 0, 0, 0.3457], ["O", "18f", 0.0175, 0.3839, 0.9243]], "relaxed_in": "r²SCAN", "starting_structure": "a calculated one from the Open Quantum Materials Database"}, "ground_state": {"method": "r²SCAN", "program": "dft", "energy_above_hull_meV_per_atom": 60, "band_gap_eV": 3.34, "magnetic_order": "none"}, "notes_on_the_results": {"notes": ["With 2% less and more volume (steps of 0.02 in ln V), and the shape and atoms relaxed, the pressure changes by +4.36 and −4.01 GPa, which is a bulk modulus of 209 GPa. Each 1% of volume changes a by 0.30% and c by 0.39%.", "The r²SCAN gap changes by +160 meV when squeezed and by −161 meV when stretched, so dE/d ln V is −8.01 eV and dE/dP is 38.3 meV per GPa.", "The least direct gap changes by +161 meV when squeezed and by −162 meV when stretched, so its dE/d ln V is −8.06 eV and its dE/dP is 38.5 meV per GPa.", "The remaining notes are on the crystal's structure and ground state.", "Another structure of this formula, one from the Materials Project in space group P6_3/mmc, lies 28 meV per atom below the crystal."]}, "run_times": {"this_property": ["r²SCAN relaxation in a fixed cell, 5 runs (10 atoms, 432 k-points): from 6 s (2 steps) to 13 s (4 steps) on 16 vCPUs (AMD EPYC), summing to 46 s.", "r²SCAN single point with band energies, 3 runs (10 atoms, 98 k-points): from 7 s (bands at 53 k-points) to 9 s (bands at 43 k-points) on 4 vCPUs (AMD EPYC), summing to 24 s.", "Together these used 14 vCPU-minutes."]}}